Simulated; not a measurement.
{"step": "MoO(NH)Cl2* → Mo(NH)Cl2* + O*", "face": "β-Mo₂N(001)", "about": "Part of a network of reactions for the thermal atomic layer deposition of Mo2N on itself. The slab was cut from the crystal at rev-vdW-DF2's lattice (a = 4.244, c = 7.987 Å), and is 10.3 Å thick, with its lowest 67% of atoms held and Mo and N outermost. In rev-vdW-DF2 it had the lowest surface energy of 12 endings with the film's own formula, of 8 low-index faces that aren't polar, each in its smallest cell. In rev-vdW-DF2's tests of this slab with Cl, CO and an adatom, a finer k-mesh than the energies' moved an energy of adsorption by up to 0.03 eV (1.3%), a wider cell (where the site was the same) by 0.01 eV (0.4%), and more held layers by 0.01 eV (0.6%), where the percentages are of those energies' mean size. In rev-vdW-DF2 3.5% of the bulk crystal's phonon modes are imaginary, down to 125i cm⁻¹, so it may distort, though this slab didn't. By that functional's static energies this ending would take up more N wherever the film is stable, so a lone fragment here binds to a face that would probably be partly covered. Vibrations are taken on a rigid slab, so by the reduced mass the stretch of a bond to one of its N, other than H's, can be a quarter or more too low. The film is taken to be this form of the crystal, though it may grow in another, or be amorphous.", "method": "Plane-wave PAW DFT in our DFT code. rev-vdW-DF2 made the structures and vibrations, from starts that learned potentials proposed, and r²SCAN+rVV10, optB88-vdW and RPBE are single points on those structures. optB88-vdW is close kin to rev-vdW-DF2, so their agreement shows little, and RPBE has no dispersion, so it binds large fragments too weakly. A star marks what is adsorbed. Each fragment is alone in its cell on a clean face, where a film that grows is crowded and rough. Energies are electronic, with no zero-point energy unless they say so. The slab is Mo72N36, with its lowest 72 atoms held, in a cell of 1.08 nm² by 25 Å, with a dipole correction. Its k-mesh is 2×2 shifted for structures and 3×3 shifted for energies, which are extrapolated from a Gaussian smearing of 0.2 eV. Each energy had a search for lower electronic states. rev-vdW-DF2's also tested for a magnet, and the other methods have spin only where it found one. Wavenumbers are with the slab held still, so by the reduced mass the stretch of a bond to one of its atoms is too low, by up to about half where that atom is much the lighter. Reactants and products are each at their lowest found, and apart, from runs that aren't among those timed here. Atoms count as bonded within 1.22 times the sum of their covalent radii plus 0.1 Å, and hollows of different stacking aren't told apart.", "search": "The learned potential PET-MAD began 18 scans and 40 guesses with the bonds half made, and refined the lowest, which it also tried at 24 other places. Another learned potential climbed from 32 copies of the lowest tops. DFT tried 2 of the lowest paths, and a lower one may exist. Moves between sites and conformers are taken to be faster than the step. One calculator jumped between all these structures, which is the likely cause of any warning on its trajectory's energy.", "known_errors": ["Against 15 barriers of small molecules on Ru, Rh, Ir and NiAl, derived from measurements (three are those of functionals that match molecular beams, one of them RPBE), the mean absolute error was 0.41 eV (46% of the mean size) in rev-vdW-DF2, 0.50 (55%) in r²SCAN+rVV10, 0.35 (39%) in optB88-vdW and 0.16 (18%) in RPBE. On average rev-vdW-DF2 put the 7 from the gas 0.56 eV (77%) too low, the 5 splittings on the surface 0.29 eV (31%) too low and the 3 recombinations 0.28 eV (22%) too high. In rev-vdW-DF2, 29 differences between them of over 0.2 eV (0.87 on average) were 58% off, and 86% had the right sign. So rev-vdW-DF2 missed our pass mark (0.2 eV and 25%, with differences under 50% off and 85% right in sign). RPBE met it. Trends between faces are barely tested. No measured case had a halogen, a precursor or a large ligand, or was on Mo or a silicide.", "In all 26 whole reactions that were checked against tabulated enthalpies (of metal halides, carbonyls and RuO₄), all four methods put the way from the gaseous precursor to the film too far uphill, by a mean 1.6 to 1.9 eV a molecule (47% to 57% of the mean size). Their spread doesn't show this error, and how it's shared among the steps is unknown.", "A random 162 steps were searched again on PET-MAD alone, about three times as hard and from another seed. In rev-vdW-DF2 its top was over 0.1 eV lower (about 14% of a typical barrier) in 24, and that much higher in 11. Only 10 of the lower ones were converged saddles that lead to the products, and those were at most 0.5 eV lower.", "As a test of the program alone, VASP made r²SCAN+rVV10 single points on the same structures for 1099 steps of smaller fragments without spin. Its barriers differed from our DFT code's by a mean 0.004 eV (0.6% of their mean size), and by at most 0.03."], "outcome": "The top is a saddle that was converged on DFT's forces, with a negative curvature along its mode. DFT relaxations from its two sides gave the structures before and after it. Those could stop at 0.05 eV/Å, so either may be a shelf and no true minimum.", "top_above_the_reactants_eV": {"rev-vdW-DF2": 1.78, "r²SCAN+rVV10": 1.85, "optB88-vdW": 1.71, "RPBE": 1.62, "range": "0.23 eV, 13% of their mean size (0.14 eV without RPBE)"}, "reaction_energy_eV": {"rev-vdW-DF2": 0.97, "r²SCAN+rVV10": 1.02, "optB88-vdW": 0.96, "RPBE": 1.06, "range": "0.10 eV, 10% of their mean size (0.06 eV without RPBE)", "signs": "agree"}, "rates": {"about": "By transition-state theory, at kT/h over the highest in free energy of the top and the two sides, with no tunnelling, diffusion or count of equivalent paths. Where two fragments meet, a constant is per site, and is to be multiplied by both coverages. The adsorbate's atoms vibrate harmonically on a rigid slab, with imaginary modes and those under 50 cm⁻¹ raised to that, which understates the entropy of what is loosely bound.", "°C": [200, 300, 400], "forward": {"rev-vdW-DF2_zero_point_change_to_the_top_eV": -0.04, "rev-vdW-DF2_prefactor_over_the_top_at_300_°C_per_s": "4.6e+13", "log10_rate_constant_per_s": {"rev-vdW-DF2": [-4.9, -1.6, 0.7], "r²SCAN+rVV10": [-5.7, -2.2, 0.2], "optB88-vdW": [-4.2, -1.1, 1.2], "RPBE": [-3.2, -0.2, 1.9], "range": [2.5, 2.0, 1.7], "range_without_RPBE": [1.5, 1.1, 1.0]}}, "backward": {"rev-vdW-DF2_zero_point_change_to_the_top_eV": 0.0, "rev-vdW-DF2_prefactor_over_the_top_at_300_°C_per_s": "7.6e+12", "log10_rate_constant_per_s": {"rev-vdW-DF2": [4.3, 5.8, 6.9], "r²SCAN+rVV10": [4.1, 5.6, 6.7], "optB88-vdW": [4.9, 6.3, 7.3], "RPBE": [6.9, 8.0, 8.7], "range": [2.8, 2.4, 2.0], "range_without_RPBE": [0.8, 0.7, 0.6]}}}, "in_rev-vdW-DF2": {"apart": {"MoO(NH)Cl2*": "Mo to 4 Mo; Cl to 1 Mo (×2); N to 1 Mo; O to 1 Mo", "Mo(NH)Cl2*": "Mo to 4 Mo; Cl to 1 Mo (×2); N to 1 Mo", "O*": "O to 3 Mo"}, "along_the_path": {"before": {"eV_against_the_top_on_the_structures_mesh": -1.74, "parting_Mo1–O6_Å": 1.84, "bonded": "Mo to 4 Mo; Cl to 1 Mo (×2); N to 1 Mo; O to 1 Mo"}, "top": {"eV_against_the_top_on_the_structures_mesh": 0.0, "parting_Mo1–O6_Å": 3.56, "bonded": "Mo to 4 Mo; Cl to 1 Mo (×2); N to 1 Mo; O to 1 Mo"}, "after": {"eV_against_the_top_on_the_structures_mesh": -0.32, "parting_Mo1–O6_Å": 4.06, "bonded": "Mo to 4 Mo; Cl to 1 Mo (×2); N to 1 Mo; O to 2 Mo"}}, "at_the_top": {"bonds_to_the_slab_Å": {"Mo1–Mo(s)": [2.52, 2.76, 2.87, 3.17], "Cl2–Mo(s)": [2.66], "Cl3–Mo(s)": [2.5], "N4–Mo(s)": [2.04], "O6–Mo(s)": [1.76]}, "own_bonds_Å": {"Mo1–Cl2": 2.43, "Mo1–Cl3": 2.44, "Mo1–N4": 1.86, "N4–H5": 1.03}, "bader_charge_e": -1.76, "bader_charges_e": {"Mo1": 1.07, "Cl2": -0.58, "Cl3": -0.58, "N4": -1.17, "H5": 0.38, "O6": -0.88}, "work_function_eV": {"clean": 4.15, "with_it": 4.42}, "d_band_centre_of_the_bonded_atoms_when_clean_eV": -0.3, "largest_move_of_a_slab_atom_Å": 0.28, "wavenumbers_cm-1": "115i 60 75 97 100 129 181 184 195 208 277 300 469 487 689 723 759 3371", "structure_Å": "Mo1 0.00 0.00 1.73; Cl2 1.43 1.86 2.36; Cl3 -1.98 1.31 2.27; N4 0.94 -1.60 1.88; H5 1.11 -2.25 2.65; O6 -2.71 -2.28 1.42; Mo(s) -1.92 -1.77 -0.08; Mo(s) 1.15 1.16 -0.19; Mo(s) -1.78 1.15 -0.22; Mo(s) 1.00 -1.76 -0.15"}}, "doubts": ["Some of these results are doubtful; see the notes after them."], "notes_on_the_results": {"doubts": ["The top had the program's warning on its electronic state: density in vacuum."]}, "run_times": ["a search for a fragment's poses with the learned potential PET-MAD (114 atoms): 1,158 s on 16 vCPUs (AMD EPYC).", "a search for a step's saddles with the learned potential PET-MAD (114 atoms): 1,745 s on 16 vCPUs (Intel Xeon).", "rev-vdW-DF2 search for a saddle and its ends in our DFT code, with the learned potential PET-MAD choosing the steps, 2 runs (114 atoms): 275 to 1,892 s each on 16 vCPUs (AMD EPYC).", "rev-vdW-DF2 relaxation of a slab in our DFT code (108 atoms): 56 s on 16 vCPUs (AMD EPYC).", "rev-vdW-DF2 single point on a slab in our DFT code, with a search for lower electronic states, 3 runs (108 to 114 atoms): 35 to 1,513 s each on 16 vCPUs (AMD EPYC, Intel Xeon).", "r²SCAN+rVV10 single point on a slab in our DFT code, with a search for lower electronic states, 2 runs (108 to 114 atoms): 206 to 332 s each on 16 vCPUs (AMD EPYC, Intel Xeon).", "optB88-vdW single point on a slab in our DFT code, with a search for lower electronic states, 2 runs (108 to 114 atoms): 77 to 247 s each on 16 vCPUs (AMD EPYC, Intel Xeon).", "RPBE single point on a slab in our DFT code, with a search for lower electronic states, 2 runs (108 to 114 atoms): 180 to 277 s each on 16 vCPUs (Intel Xeon).", "searches for saddles and their ends with a learned potential, and not DFT (114 atoms): 23 s on one shared H100.", "rev-vdW-DF2 force constants of an adsorbate by finite differences in our DFT code (114 atoms): 1,282 s on 16 vCPUs (Intel Xeon)."]}